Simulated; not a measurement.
{"property": "core-level binding energies and their shifts (XPS)", "molecule": "HF", "molecule_name": "hydrogen fluoride", "structure_from": "One conformer of a single free molecule, which r²SCAN+rVV10 in our DFT code relaxed from the learned potential OrbMol's. Some such vapours are largely dimers, and some of these compounds may never have been made.", "series": ["Core levels of the hydrides of C, N, O and F, as free molecules, changing the element", "Core levels of the hydrogen halides, as free molecules, changing the halogen", "Core levels of fluorinating gases, as free molecules, changing the gas"], "definition": "A binding energy is the energy that takes one electron out of that atom's core shell, with the other electrons relaxed and the nuclei held, as in the main line of an X-ray photoelectron spectrum (XPS). It counts from the vacuum level. A shift is this line less the other, so that a positive one is a higher binding energy. Its initial-state part is the change in the depth of the shell's Kohn–Sham level without a hole, and its final-state part is the rest, which is negative where the hole is better screened. Satellites, multiplets and vibrations are left out.", "method": "Plane-wave PAW DFT in VASP 6.6.1, in r²SCAN, HSE06, RPBE and PBEsol, all on that one structure, with a cutoff of 450 eV, real-space projectors, Gaussian smearing of 0.05 eV and a cube 11 Å wide, with the Coulomb kernel cut off. The PAW files are F and H. Each energy is the difference of two self-consistent total energies, with and without the hole (ΔSCF). The hole is spherical and has no spin, and the rest of the core is frozen. The runs have no spin. The electron leaves the molecule. With a hole the bands' fillings are held, with few or no empty bands, so VASP's warnings of too few bands and of their order are expected. The energy is minimised until a step gains under 3 meV, or for at most 40 steps (twice, if those still gain over 30), in PBEsol from the ground state's orbitals, and then in each other functional from the last one's. That aims at the state which grows out of the ground state, though where the hole pulls an empty level down, electrons can drift into it. Charges are Bader's, from critic2, and count the hole's own. They're only a rough guide to a shift, since a hole makes its atom's basin swell, and the border between two atoms of one element moves easily.", "scale": "The calculation gives only differences, so each functional is made to match one measured line of each element, which no shift depends on: F 1s at 694.31 eV in HF gas (as given by Beach, 1985).", "known_errors": "Our lab check was on free molecules. r²SCAN missed 90 measured shifts between two gases or two atoms of one by 0.14 eV on average, or 7% of their mean size (HSE06 by 0.16 eV, RPBE by 0.21 eV and PBEsol by 0.17 eV), and by 0.8 at most, and had the right sign in 86 of the 86 of 0.2 eV or more. That met our own marks. On the molecules by which we chose the PAW files, r²SCAN's shifts differed on average from those of all-electron PySCF, whose whole core relaxes, by 0.03 eV for F (3%; 8 molecules; 0.01 eV in the final-state part alone). A line also depends on its structure: bonds 0.02 Å shorter moved one molecule's Hf 4f by 0.22 eV.", "second_code": "PySCF's runs here only serve as the reference for other gases' shifts.", "lines": [{"line": "F 1s", "atom": "F1", "which_is": "F bonded to H", "atoms_like_it_with_itself": 1, "bond_lengths_ang": {"H": [0.92]}, "binding_energy_eV": {"r²SCAN": 694.31, "HSE06": 694.31, "RPBE": 694.31, "PBEsol": 694.31}, "in_r²SCAN": {"bader_charge_without_and_with_the_hole_e": [null, null]}}], "structure": {"about": "In Å. The atoms with lines are numbered.", "atoms": ["F1 0.00 0.00 0.00", "H -0.91 -0.11 0.04"]}, "run_times": ["a molecule's ground state and core hole in PySCF, in r²SCAN (2 atoms): 4 s on 16 vCPUs (Intel Xeon).", "a molecule's ground state and core hole in PySCF, in CCSD(T) (2 atoms): 3 s on 16 vCPUs (AMD EPYC)."]}